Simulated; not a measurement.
{"formula": "Pr3CCl5", "space_group": "C2/c", "property": "refractive index and optical absorption", "method": {"name": "r²SCAN+rVV10 by independent particles, moved to HSE06's gap, without excitons, local fields, phonons or spin–orbit coupling", "program": "our DFT code", "known_error": "We have no test with 4f electrons held in the core, and in our tests on 54 other crystals with direct gaps over 1.2 eV, it missed the refractive index measured below the gap by 3% on average."}, "notes": ["The 4f electrons of Pr are held in the core, so every transition from or to them is missing, and the real crystal can absorb light below these onsets.", "The onsets share the error of HSE06's gap. In our tests on six semiconductors with 4f electrons in the core, HSE06's gap was narrower than the measured one, mostly an edge of absorption, by 0.35 eV on average and by up to 0.6.", "Coordinates of k are in the reciprocal axes of the conventional cell.", "The remaining notes are on the crystal's structure and ground state.", "Pr is calculated as trivalent, with its 4f electrons held in the core, so their moment and levels are left out. Its PAW file is pslibrary's, regenerated with an added f projector that was set by agreement with VASP.", "The gap in r²SCAN+rVV10 is usually too narrow, but the 4f levels that are left out, above all Pr's and Tb's, can really lie inside a wide gap, and make the real one narrower still."], "caution": "The crystal's structure or ground state is in some doubt; see the notes after the results.", "structure": {"cell": {"a": 13.902, "b": 8.658, "c": 15.754, "beta": 97.13}, "sites": [["Pr", "8f", 0.1266, 0.0896, 0.4365], ["Pr", "8f", 0.1412, 0.3553, 0.9531], ["Pr", "8f", 0.2149, 0.3748, 0.2045], ["C", "8f", 0.2302, 0.1181, 0.9291], ["Cl", "8f", 0.0197, 0.1363, 0.5821], ["Cl", "8f", 0.0225, 0.3786, 0.0999], ["Cl", "8f", 0.1257, 0.0904, 0.2539], ["Cl", "8f", 0.1312, 0.3488, 0.7625], ["Cl", "8f", 0.2397, 0.3604, 0.4044]], "relaxed_in": "r²SCAN+rVV10", "starting_structure": "a calculated one from the Materials Project"}, "values": {"refractive_index_at_long_wavelengths": 2.15, "electronic_permittivity": 4.64, "refractive_index_at_589_nm": 2.28, "refractive_index_at_589_nm_by_polarisation": {"at 34° from a": 2.2, "along b": 2.3, "at 27° from c": 2.33}, "birefringence_at_long_wavelengths": 0.1, "birefringence_at_589_nm": 0.133, "abbe_number": 11, "onset_of_direct_absorption_at_1_per_μm_eV": 3.2, "onset_above_band_gap_eV": 0.06, "onset_of_direct_absorption_at_10_per_μm_eV": 3.26, "direct_absorption_at_589_nm_per_μm": 0, "efficiency_of_an_ideal_solar_cell_0.5_μm_thick_by_direct_absorption_percent": 2.7}, "ground_state": {"method": "r²SCAN+rVV10", "program": "our DFT code", "energy_above_hull_meV_per_atom": 15, "magnetic_order_without_4f_moments": "none"}, "notes_on_the_results": {"notes": ["Every transition is moved up by 0.58 eV, which makes the least direct gap 3.20 eV, as in HSE06. The band gap in HSE06 is 3.14 eV, and without phonons nothing is absorbed between the two.", "The transition across r²SCAN+rVV10's least direct gap, at a point near k = (0.5, 0.33, 0.17), is weak: its Kane energy 2|p|²/m is 0.05 eV, as a mean over polarisations. The first transition at that point whose mean Kane energy is 1 eV or more lies 0.74 eV higher. But absorption is strong just above that gap, so the transition across the least direct gap doesn't describe the edge.", "The polarisations' onsets lie close together: their spread, from where one reaches 1 per μm to where all do, is 0.06 eV.", "Up to 10 eV, the mean ε₂, smoothed by 0.1 eV, has peaks of 6.2 at 4.1 eV and 6.0 at 8.5 eV.", "Sunlight (AM1.5G) offers 1.2 mA/cm² above the band gap of 3.14 eV, of which a film 500 nm thick on a mirror, with no reflection at its front, absorbs 1.1 by direct transitions. With only the radiative loss of a perfect absorber with that gap, a film's efficiency would be 2.7%.", "The remaining notes are on the crystal's structure and ground state.", "Learned potentials relaxed some other structures of this formula and put them higher, and DFT didn't calculate them, so one may still be lower."]}, "run_times": {"this_property": ["Our DFT code, HSE06 single point with band energies (36 atoms, 9 k-points, bands at 6 k-points): 7.7 min on 32 vCPUs (AMD EPYC).", "Our DFT code, r²SCAN+rVV10 single point with independent-particle optics, 2 runs (36 atoms, 24 k-points): 57 s (1 k-point for the optics, 133 empty bands) and 13 min (229 empty bands, k·p interpolation between the k-points) on 16 vCPUs (AMD EPYC).", "Together these used 7.8 vCPU-hours."]}}